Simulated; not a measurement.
{"formula": "FeSn2", "space_group": "C2/m", "property": "plasma frequency and Fermi velocity", "method": {"name": "r²SCAN", "program": "The DFT code and BoltzTraP2 26.3.1", "known_error": "In our tests on 28 metals, its plasma frequencies missed the measured ones by 13% in the median and were mostly too high, most of all in the magnets Fe and FeSn, at 1.7 and 2.6 times the measured."}, "notes": ["BoltzTraP2 interpolated the bands from 3936 irreducible k-points. The sums over the Fermi surface are at 300 K, without spin–orbit coupling. The plasma frequency is Drude's, unscreened. All electrons are taken to have one mean free path λ, which isn't calculated. Correlations that make electrons heavier are left out.", "These are the figures of the magnetic order that is given, and can change much with that order.", "The remaining notes are on the crystal's structure and ground state.", "r²SCAN puts the magnetic metals Cr, Fe and Co too low in energy beside many of their compounds, so one that has been made can seem unstable, most of all where that element is among its competing phases. r²SCAN puts grey tin, the reference for Sn, about 0.1 eV per atom too far below white tin, the metal (against the real difference in Mehl et al., arXiv:2010.07168). So a metal's formation energy can be about 0.1 eV too high for each Sn atom, as our fit to measured intermetallics also finds, with a wide scatter. That changes its energy above the hull only where elemental Sn is a competing phase.", "r²SCAN can give a metal moments that are too large, or that the real one lacks, and can choose the wrong order."], "caution": "The crystal's structure or ground state is in some doubt; see the notes after the results.", "structure": {"cell": {"a": 12.74, "b": 4.055, "c": 5.127, "beta": 104.76}, "sites": [["Fe", "4i", 0.2184, 0, 0.3733], ["Sn", "4i", 0.1643, 0, 0.8366], ["Sn", "4i", 0.4308, 0, 0.7009]], "relaxed_in": "r²SCAN", "starting_structure": "a calculated one from the Alexandria database"}, "values": {"plasma_frequency_eV": 5.17, "rms_fermi_velocity_1e5_m_per_s": 6.46, "resistivity_times_mean_free_path_1e-16_ohm_m2": 13.6, "lowest_plasma_frequency_eV": 4.38, "highest_plasma_frequency_eV": 5.59, "resistivity_times_mean_free_path_along_best_axis_1e-16_ohm_m2": 10.4, "resistivity_times_mean_free_path_along_worst_axis_1e-16_ohm_m2": 19.8, "spin_polarisation_of_current_percent": 56}, "ground_state": {"method": "r²SCAN", "program": "dft", "energy_above_hull_meV_per_atom": 196, "magnetic_order": "ferromagnetic", "kind_of_order_is_decided_in_this_method": false}, "notes_on_the_results": {"notes": ["The plasma frequency is 5.59 eV along b, 5.46 at 5° from the normal to the ab plane and 4.38 at 5° from a, with a root mean square of 5.17.", "The resistivity times λ is 10.4 × 10⁻¹⁶ Ω m² along b, 13.6 at 2° from the normal to the ab plane and 19.8 at 2° from a, with a harmonic mean of 13.6.", "The mean plasma frequency is 4.56 eV for the majority spin and 2.43 eV for the minority spin, which add in squares. In these sums the two spins have 0.22 and 0.31 states per eV and atom, with root-mean-square velocities of 8.87 and 3.97 × 10⁵ m/s. With one relaxation time, the current's spin polarisation is 56%, in favour of the majority spin.", "The remaining notes are on the crystal's structure and ground state.", "Another structure of this formula, a measured one (COD 8102963) in space group I4/mcm, lies 71 meV per atom below the crystal.", "The magnetic order is undecided, since the lowest states are too close to rank with confidence."]}, "run_times": {"this_property": ["r²SCAN single point with band energies, 11 runs (6 atoms, 768 k-points, spin-polarised): from 20 s (bands at 165 k-points) to 32 s (bands at 984 k-points) on 16 vCPUs (AMD EPYC), summing to 4.9 min.", "BoltzTraP2, band interpolation and Boltzmann transport, 3 runs (6 atoms, 11 bands): from 30 s (165 irreducible k-points) to 32 s (1,234 irreducible k-points) on 4 vCPUs (Intel Xeon), summing to 94 s.", "BoltzTraP2, band interpolation and Boltzmann transport (6 atoms, 11 bands, 3,936 irreducible k-points): 54 s on 32 vCPUs (Intel Xeon).", "Together these used 1.9 vCPU-hours."]}}